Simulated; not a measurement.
{"formula": "NbBr5", "space_group": "P-1", "property": "electric field gradients and quadrupole couplings", "method": {"name": "r²SCAN+rVV10", "program": "dft", "known_error": "In our tests on 74 crystals, 83 quadrupole couplings of various elements lay typically 10% from the measured ones, and within 25% four times in five, though small ones can be far off."}, "notes": ["The gradients are for atoms at rest. Vzz is the tensor's principal value of largest size. A coupling is the size of eQVzz/h, for the isotope's tabulated quadrupole moment Q (Stone, IAEA, INDC(NDS)-0833, 2021). A site's number counts its element's sites in the structure's order."], "caution": "The crystal's structure or ground state is in some doubt; see the notes after the results.", "values": {"sites": {"Nb": {"Vzz_1e21_V_per_m2": -7.85, "asymmetry": 0.5, "isotope": "93Nb", "quadrupole_coupling_size_MHz": 60.7, "highest_NQR_line_MHz": 9.91}, "Br1": {"Vzz_1e21_V_per_m2": 15.5, "asymmetry": 0.79, "Vzz_axis": "towards a neighbouring Nb", "isotope": "79Br", "quadrupole_coupling_size_MHz": 116, "highest_NQR_line_MHz": 63.6}, "Br2": {"Vzz_1e21_V_per_m2": 15.3, "asymmetry": 0.01, "Vzz_axis": "at 13° to its shortest bond (to Nb)", "isotope": "79Br", "quadrupole_coupling_size_MHz": 114, "highest_NQR_line_MHz": 57.1}, "Br3": {"Vzz_1e21_V_per_m2": -27.5, "asymmetry": 0.24, "Vzz_axis": "at 90° to its shortest bond (to Nb)", "isotope": "79Br", "quadrupole_coupling_size_MHz": 205, "highest_NQR_line_MHz": 104}, "Br4": {"Vzz_1e21_V_per_m2": 16.1, "asymmetry": 0.01, "Vzz_axis": "at 12° to its shortest bond (to Nb)", "isotope": "79Br", "quadrupole_coupling_size_MHz": 120, "highest_NQR_line_MHz": 60.0}, "Br5": {"Vzz_1e21_V_per_m2": 15.9, "asymmetry": 0.71, "Vzz_axis": "towards a neighbouring Nb", "isotope": "79Br", "quadrupole_coupling_size_MHz": 119, "highest_NQR_line_MHz": 64.1}}}, "structure": {"cell": {"a": 6.485, "b": 7.067, "c": 9.614, "alpha": 108.93, "beta": 90.89, "gamma": 116.15}, "sites": [["Nb", "2i", 0.1073, 0.2225, 0.2236], ["Br", "2i", 0.0763, 0.8139, 0.5621], ["Br", "2i", 0.1236, 0.6156, 0.8516], ["Br", "2i", 0.2479, 0.1873, 0.9547], ["Br", "2i", 0.3105, 0.0051, 0.2484], ["Br", "2i", 0.4559, 0.5861, 0.3348]], "relaxed_in": "r²SCAN+rVV10", "starting_structure": "a measured one from the Crystallography Open Database"}, "ground_state": {"method": "r²SCAN+rVV10", "program": "dft", "energy_above_hull_meV_per_atom": 0, "magnetic_order": "none"}, "notes_on_the_results": {"notes": ["By Löwdin's projections, Br3's p orbital along the axis of Vzz holds 1.90 electrons, and the two across it 1.70 each on average; Br4's p orbital along the axis of Vzz holds 1.66 electrons, and the two across it 1.79 each on average; Br5's p orbital along the axis of Vzz holds 1.62 electrons, and the two across it 1.77 each on average. These counts move charge from anions to cations, so they compare only between sites with like neighbours, and to about 0.03 electron. In our tests an imbalance of under 0.2 electron followed the gradient poorly.", "The remaining notes are on the crystal's structure and ground state.", "In our tests on crystals of molecules, so narrow a gap in r²SCAN+rVV10 was typically 25 to 40% narrower than HSE06's."]}, "run_times": {"this_property": ["r²SCAN+rVV10 single point with electric field gradients (12 atoms, 120 k-points): 11 s on 16 vCPUs (AMD EPYC).", "r²SCAN+rVV10 single point (12 atoms, 120 k-points): 17 s on 16 vCPUs (AMD EPYC).", "Together these used 7.5 vCPU-minutes."]}}